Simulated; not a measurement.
{"series": "Al(CH3CH(CH2)CH3)2(hfac)* (CH3CH(CH2)CH3 is isobutyl, C4H9) (hfac is hexafluoroacetylacetonate, C5HO2F6), on the clean faces of conductors", "what_changes": "the face", "about": "These values are gathered from the members' own records, and the series may have further members that aren't given here. A pair of members is compared in the methods that have both. The methods disagree on it if two put it in opposite orders, each by more than any stated margin, and it's otherwise too close to tell if one is within that margin. Signs are counted likewise. A percentage is null where the mean size is within the margin. Agreement between methods doesn't show that they're right.", "quantities": [{"quantity": "the energy of Al(CH3CH(CH2)CH3)2(hfac)(g) → Al(CH3CH(CH2)CH3)2(hfac)*, in eV", "methods_and_checks": ["Plane-wave PAW DFT. rev-vdW-DF2 made the structures and vibrations, from starts that learned potentials proposed, and r²SCAN+rVV10, optB88-vdW and RPBE are single points on those structures. optB88-vdW is close kin to rev-vdW-DF2, so their agreement shows little, and RPBE has no dispersion, so it binds large fragments too weakly. A star marks what is adsorbed. Each fragment is alone in its cell on a clean face, where a film that grows is crowded and rough. Energies are electronic, with no zero-point energy unless they say so. Against 9 binding energies of H, O and small molecules on Ru, Rh and Ir, derived from measurements, the mean absolute error was 0.33 eV (29% of the mean size) in rev-vdW-DF2, 0.49 (43%) in r²SCAN+rVV10, 0.33 (29%) in optB88-vdW and 0.29 (25%) in RPBE. In rev-vdW-DF2, all of them were too strong. RPBE's error is mostly that of NH₃ and two alkanes, which it binds too weakly or not at all. In rev-vdW-DF2, 7 differences between them of over 0.2 eV (0.61 on average) were 25% off, and 100% had the right sign. So rev-vdW-DF2 missed our pass mark (0.2 eV and 25%, with differences under 50% off and 85% right in sign). Trends between faces are barely tested. No measured case had a halogen, a precursor or a large ligand, or was on Mo or a compound. In all 26 whole reactions that were checked against tabulated enthalpies (of metal halides, carbonyls and RuO₄), all four methods put the way from the gaseous precursor to the film too far uphill, by a mean 1.6 to 1.9 eV a molecule (47% to 57% of the mean size). Their spread doesn't show this error, and how it's shared among the steps is unknown."], "members": [{"member": "η₂-CuAl(001)", "rev-vdW-DF2": -3.02, "r²SCAN+rVV10": -3.28, "optB88-vdW": -3.38, "RPBE": -0.56}, {"member": "θ-CuAl₂(001)", "rev-vdW-DF2": -2.69, "r²SCAN+rVV10": -2.76, "optB88-vdW": -2.99, "RPBE": -0.43}, {"member": "θ-CuAl₂(101)", "note": "It moves an atom of the slab by 0.81 Å, so it doesn't simply lie on the face as that was cut.", "rev-vdW-DF2": -1.89, "r²SCAN+rVV10": -2.12, "optB88-vdW": -2.16, "RPBE": 0.45}], "agreement": {"margin": 0.05, "all methods but RPBE": {"on_each_member's_sign": {"agree": 3, "disagree": 0}, "on_each_pair's_order": {"agree": 3, "disagree": 0}}, "all methods": {"on_each_member's_sign": {"agree": 2, "disagree": 1}, "on_each_pair's_order": {"agree": 3, "disagree": 0}}, "r²SCAN+rVV10 against rev-vdW-DF2": {"on_each_member's_sign": {"agree": 3, "disagree": 0}, "on_each_pair's_order": {"agree": 3, "disagree": 0}, "mean_difference": -0.187, "mean_absolute_difference_as_percent_of_the_mean_size": 7.4, "mean_absolute_difference_in_changes_between_members_as_percent_of_their_mean_size": 16.8}, "optB88-vdW against rev-vdW-DF2": {"on_each_member's_sign": {"agree": 3, "disagree": 0}, "on_each_pair's_order": {"agree": 3, "disagree": 0}, "mean_difference": -0.31, "mean_absolute_difference_as_percent_of_the_mean_size": 12.2, "mean_absolute_difference_in_changes_between_members_as_percent_of_their_mean_size": 8.0}, "RPBE against rev-vdW-DF2": {"on_each_member's_sign": {"agree": 2, "disagree": 1}, "on_each_pair's_order": {"agree": 3, "disagree": 0}, "mean_difference": 2.35, "mean_absolute_difference_as_percent_of_the_mean_size": 92.9, "mean_absolute_difference_in_changes_between_members_as_percent_of_their_mean_size": 17.7}}}]}